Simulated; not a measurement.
{"formula": "Cs2TlAgBr6", "space_group": "Fm-3m", "property": "relaxed structure and ground state", "method": {"name": "PBEsol", "program": "dft", "in_general": "The crystal is relaxed with density functional theory in a plane-wave PAW code, using PBEsol, a GGA functional, with spin. DFT starts from a learned potential's guess (PET-MAD or PET-OMat) where that lies near the starting structure, and from the starting structure too where the guess goes far. A few collinear magnetic orders are tried wherever a moment survives, and the relaxation keeps the starting symmetry unless such an order lowers it. All this is at 0 K, for perfectly ordered crystals, without zero-point energy, spin–orbit coupling, a Hubbard U or long-range dispersion forces."}, "values": {"volume_Å3_per_atom": 33.32, "density_g_per_cm3": 5.27, "formation_energy_eV_per_atom": -1.035, "band_gap_eV": 0.0, "magnetic_order": "none"}, "structure": {"cell": {"a": 11.005}, "sites": [["Cs", "8c", 0.25, 0.25, 0.25], ["Tl", "4a", 0, 0, 0], ["Ag", "4b", 0.5, 0.5, 0.5], ["Br", "24e", 0.2541, 0, 0]], "relaxed_in": "PBEsol", "starting_structure": "a calculated one from the Materials Project", "before_relaxation": {"space_group": "Fm-3m", "cell": {"a": 11.148}, "sites": [["Cs", "8c", 0.25, 0.25, 0.25], ["Tl", "4a", 0, 0, 0], ["Ag", "4b", 0.5, 0.5, 0.5], ["Br", "24e", 0.2515, 0, 0]]}}, "notes_on_the_results": {"notes": ["Relaxed Cs₂TlAgBr₆: space group Fm-3m, 10 atoms in the primitive cell, 33.32 Å³ per atom, 5.27 g/cm³", "Neighbours: Cs has 12 Br at 3.89 Å [CsBr₁₂ cuboctahedron]. Tl has 6 Br at 2.80 Å [TlBr₆ octahedron]. Ag has 6 Br at 2.71 Å [AgBr₆ octahedron]. Br has 1 Ag at 2.71 Å, 1 Tl at 2.80 Å (Ag–Br–Tl 180°) and 4 Cs at 3.89 Å.", "Formation energy: −1.035 eV per atom, from bcc Cs (space group Im-3m), hcp Tl (space group P6_3/mmc), fcc Ag (space group Fm-3m) and solid Br₂ (space group Cmce).", "Magnetism: no moments. No lower state came from starting with parallel spins.", "Band gap (PBEsol): none, as the valence and conduction bands overlap, by at least 0.34 eV. The density of states at the Fermi level, averaged over about 0.1 eV, is 0.23 per eV per atom."]}, "run_times": {"this_calculation": ["PBEsol single point, 5 runs (10 atoms): from 4 s (3×3×3 k-mesh, spin-polarised) to 6 s (7×7×7 k-mesh) on 4 vCPUs (AMD EPYC), summing to 22 s.", "PBEsol relaxation (10 atoms, 5×5×5 k-mesh, 4 steps): 6 s on 4 vCPUs (AMD EPYC).", "PBEsol single point with band energies, 4 runs (10 atoms, 5×5×5 k-mesh): from 4 s (bands at 7 k-points) to 12 s (bands at 97 k-points) on 4 vCPUs (AMD EPYC), summing to 29 s.", "Together these used 3.8 vCPU-minutes."]}}